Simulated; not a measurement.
{"formula": "FeCo", "space_group": "Pm-3m", "property": "surface energy and work function", "of": {"face": "(1 1 1)", "termination": "half a plane of Fe, with Co at 0.82 Å beneath it as cut"}, "method": {"name": "r²SCAN on a slab", "program": "dft", "known_error": "In our r²SCAN tests on four faces of Fe and Ni, work functions were 0.25 to 1.0 eV too low, and Fe's mean surface energy matched measurement; other magnets' are untested."}, "notes": ["The slab was started in the crystal's magnetic order, and no other was tried at the face.", "The surface stress is rough: in our test on one face of a metal, it went from 0.8 to 1.9 N/m with the mesh and the thickness.", "The moments are sizes, for each element's outermost atoms, however deep those lie. Each is within a sphere whose radius is about 0.4 of its atom's shortest bond, so a change in that bond at the face changes the value by that alone.", "The cut leaves half of one plane on each side, and a face that ends in a whole plane can have very different values.", "The cut breaks 43.0 Fe–Co (2.46 Å), 21.5 Co–Co (2.84 Å) and 21.5 Fe–Fe (2.84 Å) bonds per nm², for the two new faces together.", "The slab is bare and stoichiometric. A learned potential (PET-OMat) chose its cut and starting positions, from which r²SCAN relaxed it. A reconstruction may have been missed, and no other thickness was tried.", "The remaining notes are on the crystal's structure and ground state.", "r²SCAN can give a metal moments that are too large, or that the real one lacks, and can choose the wrong order."], "values": {"surface_energy_J_per_m2": 3.1, "work_function_eV": 4.09, "tensile_surface_stress_averaged_over_directions_N_per_m": 1.9, "outer_atoms_move_out_from_slab_middle_A": {"Fe": -0.14}, "moment_within_spheres_of_topmost_atoms_μB": {"Fe": 3.18, "Co": 1.96}, "their_moment_within_spheres_in_the_crystal_μB": {"Fe": 3.09, "Co": 1.96}}, "structure": {"cell": {"a": 2.838}, "sites": [["Fe", "1a", 0, 0, 0], ["Co", "1b", 0.5, 0.5, 0.5]], "relaxed_in": "r²SCAN", "starting_structure": "a measured one from the Crystallography Open Database", "slab": {"atoms": 28, "thickness_A": 11.5, "surface_cell": {"a": 4.01, "b": 6.95, "gamma": 90.0}}}, "ground_state": {"method": "r²SCAN", "program": "dft", "energy_above_hull_meV_per_atom": 0, "magnetic_order": "ferromagnetic"}, "notes_on_the_results": {"notes": ["Another cut of this face gives 2.95 J/m², as the mean of its two sides."]}, "run_times": {"this_property": ["The learned potential PET-OMat, first guess at the structure, which DFT may not use (2 atoms): 12 s on 4 vCPUs (AMD EPYC).", "The learned potential PET-OMat, screening and relaxations of candidate slabs, 3 runs (at most 96 atoms): from 18 s (1 face) to 40 s (7 faces) on 16 vCPUs (AMD EPYC), summing to 80 s.", "r²SCAN relaxation in a fixed cell, 4 runs (spin-polarised, cell with vacuum, 4 steps): from 43 s (10 atoms, 169 k-points) to 4.9 min (28 atoms, 54 k-points) on 16 vCPUs, summing to 9.5 min.", "r²SCAN single point, 4 runs (spin-polarised, cell with vacuum): from 42 s (14 atoms, 196 k-points) to 6.8 min (28 atoms, 112 k-points) on 16 vCPUs (AMD EPYC), summing to 9.8 min.", "r²SCAN single point, 4 runs (spin-polarised): from 54 s (2 atoms, 9,200 k-points) to 15 min (4 atoms, 4,480 k-points) on 4 vCPUs (Intel Xeon), summing to 21 min.", "Together these used 6.9 vCPU-hours.", "These runs were for 4 cuts of its faces together."]}}